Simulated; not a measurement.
{"formula": "ScFeBC", "space_group": "P4/nmm", "property": "magnetic moments under pressure", "method": {"name": "r²SCAN, from cells of slightly less and more volume with the shape and atoms relaxed, at 0 K", "program": "dft", "known_error": "In our tests of r²SCAN on three strongly magnetic metals, the net moment's fall with pressure was within 12% of the measured one in two of them, but three times too small in YFe₂, and in 29 crystals whose d ln m/d ln V was 1 or more, another meta-GGA found no magnetic order in half, and typically differed by a factor of two in the rest."}, "notes": ["The remaining notes are on the crystal's structure and ground state.", "r²SCAN puts the magnetic metals Cr, Fe and Co too low in energy beside many of their compounds, so one that has been made can seem unstable, most of all where that element is among its competing phases.", "r²SCAN can give a metal moments that are too large, or that the real one lacks, and can choose the wrong order."], "structure": {"origin_choice": 2, "cell": {"a": 3.344, "c": 7.8}, "sites": [["Sc", "2c", 0.25, 0.25, 0.3498], ["Fe", "2a", 0.75, 0.25, 0], ["B", "2c", 0.25, 0.25, 0.8221], ["C", "2c", 0.25, 0.25, 0.6347]], "relaxed_in": "r²SCAN", "starting_structure": "a calculated one from the Alexandria database"}, "values": {"log_moment_slope_with_log_volume": 1.2, "hydrostatic_bulk_modulus_GPa": 165}, "ground_state": {"method": "r²SCAN", "program": "dft", "energy_above_hull_meV_per_atom": 77, "magnetic_order": "ferromagnetic"}, "notes_on_the_results": {"notes": ["With 2% less and more volume (steps of 0.02 in ln V), and the shape and atoms relaxed, in the same magnetic order, the pressure changes by +3.48 and −3.10 GPa, which is a bulk modulus of 165 GPa. Each 1% of volume changes a by 0.34% and c by 0.32%.", "The integral of the spin density's size, which is 0.65 μB per atom, changes by −2.17% when squeezed and by +2.61% when stretched, so d ln m/d ln V is 1.20. The net moment changes by −0.028 and +0.040 μB per formula unit."]}, "run_times": {"this_property": ["r²SCAN relaxation in a fixed cell, 5 runs (8 atoms, 968 k-points, spin-polarised): from 13 s (3 steps) to 33 s (4 steps) on 16 vCPUs (Intel Xeon), summing to 95 s."]}}